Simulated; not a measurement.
{"material": "amorphous Zn₀.₆Y₀.₄O₁.₂ on AlGaAs₂", "family": "amorphous insulators on silicon, germanium and other cubic channels", "design": {"channel": "AlGaAs2", "host": "Zn", "guest": "Y", "share": 0.4, "nitrogen": 0}, "what": "one cell of amorphous Zn₀.₆Y₀.₄O₁.₂", "formula": "Y22Zn33O66", "method": "Quenched from the melt with the learned potential PET-MAD, which also gave the vibrations, and relaxed with its cell in r²SCAN (our DFT code). The gap with vibrations is from one snapshot, so its difference from the gap at rest is noisy. A gap is at Γ. It passes over one filled level for every 20 anions, and up to as many empty ones that are spread over fewer than ten atoms. The optical permittivity is from r²SCAN in VASP.", "check_against_measurements": {"summary": "This method failed its check, against internal photoemission from one group on 12 channels and photoemission from seven groups on silicon. Between channels, a change in the insulator's conduction edge over the channel's valence edge was 0.68 eV off (root mean square), where 0.5 was allowed and predicting no change gives 0.70. A change of insulator was 0.69 eV off for electrons, against 0.64, and 0.87 for holes, against 0.92. Without silica, both were about twice as far off as predicting no change. Against internal photoemission, the conduction edges of insulators other than silica lay 0.5 eV too low on silicon, on average, and 0.5 eV too high on germanium. Barriers for holes were 0.7 eV too high on average, and Al₂O₃'s and HfO₂'s on silicon 0.9 to 2.3 eV too high. Nine of the alloy channels weren't compared, SiGe among them. The channel's gap, which the barrier for electrons subtracts, is unchecked, as are the density, the permittivity and the bonds.", "properties": {}}, "caveats": ["By our own rule, a cell is partly crystallised if its cations' strongest Bragg peak is over half a perfect crystal's. Glassy ones have 0.15 to 0.4 of it, and some lie between.", "The hybrid's gaps of these glasses can miss those of real films by about 2 eV either way. Silica's is 9.9 eV against a measured 8.9 (Afanas'ev and Stesmans, 2000)."], "quench_ps": 15.0, "partly_crystallised": false, "density_g_cm3": 5.181, "optical_permittivity_zz": 3.871, "gap_ev": {"r2scan": 2.352, "hse06": 3.471, "dielectric_dependent_pbe0": 4.276, "dielectric_dependent_pbe0_with_vibrations": 3.987}, "cations": {"Y": {"anions_around": 6.364, "median_bond_angstrom": 2.306}, "Zn": {"anions_around": 3.909, "median_bond_angstrom": 1.971}}, "largest_force_left_ev_angstrom": 0.169, "structure_from_learned_potential": {"lattice_angstrom": [[11.912, 0.0, 0.0], [0.0, 11.912, 0.0], [0.0, 0.0, 11.912]], "sites_fractional": [["O", 0.2771, 0.6864, 0.2447], ["Zn", 0.7045, 0.5717, 0.7528], ["O", 0.2369, 0.0671, 0.2622], ["Zn", 0.1233, 0.7127, 0.8278], ["Zn", 0.5548, 0.8608, 0.2824], ["Zn", 0.0582, 0.4852, 0.9557], ["Y", 0.4392, 0.0711, 0.741], ["O", 0.4137, 0.6803, 0.5167], ["O", 0.0764, 0.4139, 0.3626], ["O", 0.5835, 0.0453, 0.8798], ["Zn", 0.0138, 0.7397, 0.5912], ["Y", 0.413, 0.1265, 0.2001], ["Zn", 0.2221, 0.472, 0.7795], ["Zn", 0.9098, 0.2012, 0.6762], ["O", 0.7971, 0.4477, 0.6957], ["O", 0.8346, 0.0997, 0.5441], ["Y", 0.2701, 0.875, 0.237], ["O", 0.2664, 0.278, 0.4756], ["Y", 0.1484, 0.5905, 0.4083], ["Zn", 0.0925, 0.3085, 0.4967], ["O", 0.1378, 0.4835, 0.1013], ["Y", 0.7485, 0.9998, 0.177], ["Y", 0.5811, 0.2082, 0.9826], ["Zn", 0.7362, 0.444, 0.5439], ["Y", 0.0322, 0.0782, 0.2259], ["O", 0.0072, 0.7981, 0.7455], ["Y", 0.8611, 0.2296, 0.4063], ["Zn", 0.2258, 0.368, 0.3322], ["O", 0.4748, 0.8765, 0.692], ["O", 0.4477, 0.3963, 0.6083], ["Zn", 0.5087, 0.4031, 0.7628], ["O", 0.0143, 0.6361, 0.2965], ["Y", 0.4275, 0.6256, 0.3414], ["O", 0.4658, 0.7561, 0.9129], ["O", 0.284, 0.1922, 0.7423], ["O", 0.7578, 0.2453, 0.9981], ["O", 0.8123, 0.5437, 0.2719], ["Y", 0.7325, 0.7049, 0.1946], ["O", 0.1579, 0.3947, 0.6457], ["O", 0.8663, 0.0715, 0.3163], ["O", 0.0327, 0.0799, 0.7031], ["O", 0.5916, 0.7085, 0.3299], ["Y", 0.3201, 0.8398, 0.5717], ["Zn", 0.3137, 0.8288, 0.8727], ["Zn", 0.8788, 0.2249, 0.1024], ["Zn", 0.4273, 0.4154, 0.167], ["O", 0.5922, 0.0767, 0.6279], ["Zn", 0.5622, 0.5014, 0.9998], ["O", 0.157, 0.9651, 0.5331], ["O", 0.2323, 0.7029, 0.9568], ["O", 0.75, 0.5954, 0.502], ["O", 0.3586, 0.9805, 0.8825], ["Zn", 0.9701, 0.7733, 0.2115], ["O", 0.9504, 0.8706, 0.5122], ["Zn", 0.2416, 0.6109, 0.1039], ["Y", 0.8049, 0.3604, 0.8682], ["Zn", 0.3766, 0.6153, 0.9208], ["O", 0.7639, 0.2059, 0.7549], ["O", 0.5749, 0.0806, 0.1145], ["O", 0.6504, 0.8607, 0.5189], ["O", 0.6276, 0.8507, 0.1291], ["O", 0.583, 0.6357, 0.6689], ["O", 0.1442, 0.134, 0.9875], ["Zn", 0.0842, 0.864, 0.4179], ["Y", 0.2496, 0.1002, 0.4439], ["O", 0.4916, 0.2528, 0.82], ["O", 0.627, 0.4568, 0.8581], ["O", 0.7545, 0.9099, 0.7769], ["O", 0.8261, 0.8436, 0.2765], ["O", 0.4031, 0.5388, 0.0632], ["O", 0.9012, 0.0626, 0.0979], ["Zn", 0.6271, 0.7003, 0.5043], ["O", 0.0579, 0.1551, 0.4198], ["O", 0.3693, 0.1985, 0.0298], ["O", 0.0822, 0.8887, 0.2578], ["Zn", 0.6952, 0.1951, 0.6033], ["Y", 0.9825, 0.4636, 0.672], ["O", 0.0353, 0.2647, 0.1628], ["O", 0.5575, 0.3551, 0.093], ["Y", 0.685, 0.4245, 0.214], ["O", 0.6842, 0.3057, 0.4818], ["O", 0.3745, 0.5282, 0.7819], ["O", 0.8855, 0.7197, 0.0864], ["O", 0.4484, 0.1628, 0.3799], ["Zn", 0.5202, 0.7423, 0.7655], ["Y", 0.9718, 0.4561, 0.206], ["Y", 0.4519, 0.341, 0.4308], ["O", 0.3136, 0.4904, 0.3983], ["Zn", 0.6369, 0.9102, 0.6698], ["Y", 0.1942, 0.2942, 0.081], ["Y", 0.5168, 0.9242, 0.0006], ["Y", 0.1143, 0.2, 0.8198], ["O", 0.4044, 0.8905, 0.3641], ["O", 0.6419, 0.9934, 0.3317], ["O", 0.2065, 0.3564, 0.9032], ["Zn", 0.7294, 0.0623, 0.8119], ["Y", 0.7984, 0.936, 0.434], ["O", 0.9086, 0.4542, 0.0103], ["O", 0.1704, 0.7472, 0.4953], ["Zn", 0.3002, 0.3128, 0.6338], ["O", 0.3672, 0.0263, 0.5676], ["O", 0.5228, 0.4579, 0.3069], ["Zn", 0.8313, 0.6024, 0.9938], ["Zn", 0.0008, 0.0459, 0.5378], ["O", 0.9402, 0.3184, 0.5558], ["Y", 0.5228, 0.0149, 0.4684], ["Zn", 0.3466, 0.2724, 0.8822], ["O", 0.9735, 0.3149, 0.8009], ["O", 0.2267, 0.8213, 0.7351], ["Zn", 0.8819, 0.6033, 0.4088], ["Zn", 0.4318, 0.5655, 0.6248], ["O", 0.3221, 0.3067, 0.223], ["O", 0.0834, 0.5556, 0.8134], ["Zn", 0.8544, 0.7924, 0.7987], ["Zn", 0.2789, 0.0534, 0.9983], ["Zn", 0.1047, 0.9305, 0.6984], ["O", 0.8284, 0.315, 0.2415], ["O", 0.8149, 0.6464, 0.8405], ["O", 0.6849, 0.562, 0.0822], ["O", 0.9983, 0.5897, 0.5351], ["O", 0.3665, 0.9564, 0.1087]]}, "structure_after_r2scan": {"lattice_angstrom": [[12.043, 0.098, -0.253], [0.098, 11.682, 0.124], [-0.253, 0.124, 11.784]], "sites_fractional": [["O", 0.2961, 0.689, 0.2276], ["Zn", 0.6985, 0.5848, 0.7658], ["O", 0.2255, 0.0929, 0.2207], ["Zn", 0.1204, 0.7102, 0.8398], ["Zn", 0.5505, 0.8824, 0.2626], ["Zn", 0.0507, 0.4512, 0.9476], ["Y", 0.436, 0.0843, 0.7317], ["O", 0.3873, 0.6973, 0.5207], ["O", 0.0902, 0.4219, 0.3637], ["O", 0.5867, 0.0466, 0.872], ["Zn", 0.0001, 0.7392, 0.6186], ["Y", 0.4184, 0.1109, 0.2056], ["Zn", 0.2205, 0.481, 0.787], ["Zn", 0.9034, 0.1929, 0.6537], ["O", 0.7924, 0.4716, 0.6873], ["O", 0.8368, 0.1169, 0.5119], ["Y", 0.2585, 0.8732, 0.2279], ["O", 0.2724, 0.2768, 0.4768], ["Y", 0.1572, 0.57, 0.4744], ["Zn", 0.1069, 0.3073, 0.499], ["O", 0.1446, 0.4753, 0.0992], ["Y", 0.7471, 0.0232, 0.1839], ["Y", 0.5672, 0.209, 0.986], ["Zn", 0.7314, 0.4638, 0.5324], ["Y", 0.0301, 0.054, 0.1663], ["O", 0.985, 0.7901, 0.7756], ["Y", 0.9034, 0.2303, 0.366], ["Zn", 0.2392, 0.3844, 0.3345], ["O", 0.4893, 0.8986, 0.6681], ["O", 0.4509, 0.4025, 0.6131], ["Zn", 0.5065, 0.4132, 0.7705], ["O", 0.0329, 0.6669, 0.3464], ["Y", 0.4241, 0.6299, 0.3476], ["O", 0.4683, 0.7624, 0.8872], ["O", 0.2733, 0.207, 0.7399], ["O", 0.7462, 0.2247, 0.9642], ["O", 0.8601, 0.4298, 0.3204], ["Y", 0.7183, 0.7011, 0.2316], ["O", 0.1676, 0.4366, 0.6268], ["O", 0.9052, 0.0527, 0.3015], ["O", 0.031, 0.081, 0.6946], ["O", 0.5744, 0.7353, 0.3456], ["Y", 0.2936, 0.8455, 0.5825], ["Zn", 0.3084, 0.8403, 0.8809], ["Zn", 0.8619, 0.2295, 0.0893], ["Zn", 0.432, 0.4146, 0.167], ["O", 0.5841, 0.101, 0.6152], ["Zn", 0.5771, 0.4949, 0.0199], ["O", 0.2066, 0.9062, 0.41], ["O", 0.242, 0.7028, 0.9537], ["O", 0.7405, 0.5982, 0.4309], ["O", 0.3618, 0.9923, 0.8725], ["Zn", 0.9683, 0.7717, 0.2155], ["O", 0.9737, 0.8864, 0.5254], ["Zn", 0.2506, 0.6021, 0.0968], ["Y", 0.7978, 0.3578, 0.8514], ["Zn", 0.3887, 0.6217, 0.9148], ["O", 0.7686, 0.2143, 0.7316], ["O", 0.5692, 0.0706, 0.1112], ["O", 0.6821, 0.8686, 0.5456], ["O", 0.6344, 0.8435, 0.1293], ["O", 0.5876, 0.6382, 0.6514], ["O", 0.1327, 0.1203, 0.9917], ["Zn", 0.0785, 0.8119, 0.4187], ["Y", 0.2561, 0.0972, 0.415], ["O", 0.4795, 0.2613, 0.825], ["O", 0.6292, 0.463, 0.8674], ["O", 0.7849, 0.95, 0.7855], ["O", 0.8293, 0.8363, 0.2816], ["O", 0.4153, 0.5348, 0.0527], ["O", 0.8777, 0.0583, 0.0633], ["Zn", 0.6464, 0.7148, 0.5048], ["O", 0.0789, 0.1531, 0.4328], ["O", 0.3632, 0.1978, 0.0335], ["O", 0.0804, 0.8753, 0.1771], ["Zn", 0.6963, 0.2047, 0.5737], ["Y", 0.9807, 0.4565, 0.6754], ["O", 0.0115, 0.2643, 0.1687], ["O", 0.5658, 0.3444, 0.1097], ["Y", 0.684, 0.3948, 0.2569], ["O", 0.6603, 0.3333, 0.4657], ["O", 0.3714, 0.533, 0.7774], ["O", 0.8944, 0.6397, 0.1543], ["O", 0.4508, 0.1609, 0.3837], ["Zn", 0.5239, 0.7577, 0.7385], ["Y", 0.9885, 0.4706, 0.1972], ["Y", 0.4614, 0.3378, 0.4381], ["O", 0.3201, 0.4975, 0.4213], ["Zn", 0.6551, 0.9519, 0.687], ["Y", 0.1931, 0.2749, 0.1001], ["Y", 0.5201, 0.9209, 0.9928], ["Y", 0.1111, 0.1959, 0.8221], ["O", 0.4136, 0.9431, 0.3213], ["O", 0.6507, 0.9967, 0.3424], ["O", 0.1949, 0.3522, 0.9094], ["Zn", 0.7484, 0.0905, 0.8577], ["Y", 0.8087, 0.9406, 0.4352], ["O", 0.9002, 0.4378, 0.0074], ["O", 0.1525, 0.7287, 0.5618], ["Zn", 0.3015, 0.3284, 0.631], ["O", 0.3463, 0.028, 0.5638], ["O", 0.5154, 0.4653, 0.3095], ["Zn", 0.8152, 0.5853, 0.0198], ["Zn", 0.0111, 0.0464, 0.527], ["O", 0.9574, 0.3168, 0.5544], ["Y", 0.5211, 0.9962, 0.4757], ["Zn", 0.3367, 0.2765, 0.8854], ["O", 0.9762, 0.3204, 0.8139], ["O", 0.2024, 0.8471, 0.7517], ["Zn", 0.8999, 0.5763, 0.4061], ["Zn", 0.4257, 0.5704, 0.6173], ["O", 0.327, 0.3127, 0.2284], ["O", 0.0778, 0.5527, 0.818], ["Zn", 0.8346, 0.8054, 0.8302], ["Zn", 0.279, 0.0497, 0.9969], ["Zn", 0.0611, 0.9284, 0.7384], ["O", 0.7661, 0.2295, 0.2253], ["O", 0.7775, 0.6679, 0.8808], ["O", 0.69, 0.5466, 0.1264], ["O", 0.9716, 0.5932, 0.5541], ["O", 0.3659, 0.9411, 0.0943]]}, "run_times": ["r²SCAN and HSE06 on the channel's crystal in our DFT code (8 atoms): 41 s on 16 vCPUs (AMD EPYC).", "melt, quench and vibrations of the glass with PET-MAD, 6 runs (121 atoms): 2,053 to 3,051 s each on 4 vCPUs (AMD EPYC).", "r²SCAN relaxation of the glass in our DFT code, 6 runs (121 atoms): 161 to 612 s each on 16 vCPUs (AMD EPYC).", "levels of the glass in our DFT code, once with HSE06 and twice with dielectric-dependent PBE0, 6 runs (121 atoms): 383 to 697 s each on 16 vCPUs (AMD EPYC, Intel Xeon).", "melt and quench of the insulator on the channel with PET-MAD, 10 runs (254 atoms): 945 to 2,934 s each on 16 vCPUs (AMD EPYC, Intel Xeon).", "r²SCAN relaxation of the stack in our DFT code, 10 runs (254 atoms): 302 to 843 s each on 16 vCPUs (Intel Xeon)."]}